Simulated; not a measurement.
{"formula": "Mg(ClO4)2", "space_group": "P2_1/c", "property": "effective masses", "method": {"name": "r²SCAN without spin–orbit coupling or phonons, as the bare bands' conductivity masses, averaged over each edge's carriers at 300 K", "program": "The DFT code and BoltzTraP2 26.3.1", "known_error": "We have no test on bands as narrow as its holes', whose masses depend strongly on the functional, and whose real carriers often hop as small polarons, while in our tests the electrons' masses of 12 semiconductors were 8% off HSE06's."}, "notes": ["A carrier's mass is the harmonic mean over directions.", "The distance to the next band is the least at one k-point, among the states within 0.1 eV of the edge.", "Coordinates of k are in the reciprocal axes of the conventional cell.", "The remaining notes are on the crystal's structure and ground state.", "The gap in r²SCAN is typically 20 to 30% too narrow, by our tests."], "structure": {"cell": {"a": 4.874, "b": 8.482, "c": 7.865, "beta": 119.54}, "sites": [["Mg", "2a", 0, 0, 0], ["Cl", "4e", 0.308, 0.1705, 0.7491], ["O", "4e", 0.0621, 0.1199, 0.7906], ["O", "4e", 0.2765, 0.1606, 0.2158], ["O", "4e", 0.2882, 0.09, 0.5865], ["O", "4e", 0.388, 0.6441, 0.5749]], "relaxed_in": "r²SCAN", "starting_structure": "a measured one from the Crystallography Open Database"}, "values": {"electron_mass_mₑ": 0.69, "electron_masses_by_direction_mₑ": {"along b": 0.6, "at 11° from the normal to the bc plane": 0.65, "at 11° from c": 0.89}, "electron_density_of_states_mass_mₑ": 0.69, "effective_density_of_conduction_states_at_300_K_per_cm3": 1.4e+19, "conduction_bottom_at": "Γ", "distance_to_the_next_conduction_band_eV": 1.16, "hole_mass_mₑ": 6.9, "hole_masses_by_direction_mₑ": {"at 3° from c": 4.8, "along b": 5.0, "at 3° from the normal to the bc plane": 35}, "hole_density_of_states_mass_mₑ": 9.0, "effective_density_of_valence_states_at_300_K_per_cm3": 6.7e+20, "valence_top_at": "zone-boundary point k = (0.5, 0, 0)", "distance_to_the_next_valence_band_eV": 0.0}, "ground_state": {"method": "r²SCAN", "program": "dft", "energy_above_hull_meV_per_atom": 83, "magnetic_order": "none"}, "run_times": {"this_property": ["r²SCAN single point with band energies, 5 runs (22 atoms, 36 k-points): from 11 s (bands at 65 k-points) to 18 s (bands at 320 k-points) on 16 vCPUs (AMD EPYC), summing to 70 s.", "BoltzTraP2, band interpolation and Boltzmann transport (22 atoms, 9 bands, 494 irreducible k-points): 6 s on 4 vCPUs (AMD EPYC).", "Together these used 19 vCPU-minutes."]}}